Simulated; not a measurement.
{"series": "The size of P on a site of Ti in metals", "what_changes": "the host", "about": "These values are gathered from the members' own records, and the series may have further members that aren't given here. A pair of members is compared in the methods that have both. The methods disagree on it if two put it in opposite orders, each by more than any stated margin, and it's otherwise too close to tell if one is within that margin. Signs are counted likewise. A percentage is null where the mean size is within the margin. Agreement between methods doesn't show that they're right.", "quantities": [{"quantity": "the relaxation volume, in Å³", "methods_and_checks": ["Plane-wave PAW DFT, from supercells' stresses, with each method on its own lattice. On about 4×4×4 k-points the main method (PBEsol, or RPBE in Fe, Co and Ni) missed 63 measured volumes of solutes and vacancies in elemental metals by just over 25% of their mean size on average, with every clear sign right, which narrowly fails a mark that was set beforehand. It was worst in iron and for both vacancies that were checked, whose contractions came out about twice the measured ones. No compound was checked. The series' departures from straight lines depend on the k-mesh, and are unsure."], "members": [{"member": "C54 TiSi2", "PBEsol": 4.0, "r²SCAN": 5.1, "RPBE": 4.7}, {"member": "rock-salt TiC", "PBEsol": -2.8, "r²SCAN": -3.4, "RPBE": -2.9}, {"member": "rock-salt TiN", "PBEsol": -1.9, "r²SCAN": -2.0, "RPBE": -1.7}], "agreement": {"margin": 0.7, "all methods": {"on_each_member's_sign": {"agree": 3, "disagree": 0}, "on_each_pair's_order": {"agree": 3, "disagree": 0}}, "r²SCAN against PBEsol": {"on_each_member's_sign": {"agree": 3, "disagree": 0}, "on_each_pair's_order": {"agree": 3, "disagree": 0}, "mean_difference": 0.133, "mean_absolute_difference_as_percent_of_the_mean_size": 20.7, "mean_absolute_difference_in_changes_between_members_as_percent_of_their_mean_size": 25.0}, "RPBE against PBEsol": {"on_each_member's_sign": {"agree": 3, "disagree": 0}, "on_each_pair's_order": {"agree": 3, "disagree": 0}, "mean_difference": 0.267, "mean_absolute_difference_as_percent_of_the_mean_size": 11.5, "mean_absolute_difference_in_changes_between_members_as_percent_of_their_mean_size": 11.8}}}]}